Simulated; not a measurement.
{"formula": "Ga2SbS4", "space_group": "P4/nnc", "property": "spin–orbit splittings at the band edges", "method": {"name": "r²SCAN with spin–orbit coupling", "program": "dft", "known_error": "In our tests on 11 semiconductors with no atom heavier than tellurium, r²SCAN's split-off energies were typically 5% under the measured ones (in Carrier and Wei, arXiv:cond-mat/0403409), while its gaps are usually too narrow, and its spin splittings have had only one test against measurement (Sakano et al., arXiv:1205.3005)."}, "notes": ["The bands, and so the gap, were made self-consistent with spin–orbit coupling, with no atom moved.", "The crystal has an inversion, which with time reversal keeps every level twofold, so no band's spins are split.", "Coordinates of k are in the reciprocal axes of the conventional cell.", "The remaining notes are on the crystal's structure and ground state.", "The gap in r²SCAN is typically 20 to 30% too narrow, by our tests.", "With spin–orbit coupling a gap in r²SCAN is usually too narrow, so it needn't be nearer the real one than the gap without."], "structure": {"origin_choice": 2, "cell": {"a": 7.486, "c": 12.097}, "sites": [["Ga", "4c", 0.25, 0.75, 0.75], ["Ga", "4d", 0.25, 0.75, 0], ["Sb", "4e", 0.25, 0.25, 0.1241], ["S", "16k", 0.0847, 0.59, 0.6258]], "relaxed_in": "r²SCAN", "starting_structure": "a guess, made by putting other elements into another crystal's structure, and relaxing or resizing it with learned potentials"}, "values": {"r²SCAN_gap_without_the_coupling_eV": 2.55, "r²SCAN_gap_with_the_coupling_eV": 2.38, "valence_top_at": "A", "conduction_bottom_at": "near k = (0.17, 0.17, 0)", "valence_spin_splitting_meV": 0, "valence_spin_splitting_coefficient_α_eV_Å": 0, "conduction_spin_splitting_meV": 0, "conduction_spin_splitting_coefficient_α_eV_Å": 0}, "ground_state": {"method": "r²SCAN", "program": "dft", "energy_above_hull_meV_per_atom": 0, "magnetic_order": "none"}, "notes_on_the_results": {"notes": ["Without the coupling, neither edge is a threefold level that lies clear of the other bands, so no split-off energy is given."]}, "run_times": {"this_property": ["r²SCAN+SOC single point with band energies (28 atoms, 18 k-points, with a search for the band edges over many further k-points): 38 s on 16 vCPUs (AMD EPYC)."]}}